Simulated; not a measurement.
{"material": "Im-3m Nb(110) on I4/mcm CuAl₂(110)", "family": "joints between two conductors", "design": {"substrate": "CuAl2", "film": "Nb", "fit": 1}, "method": "One abrupt interface between two stoichiometric slabs in vacuum, at 0 K, with the film strained to the substrate. Indices are on the axes of each space group's standard setting. Each crystal was relaxed beforehand in r²SCAN+rVV10 in VASP. The learned potential PET-MAD ranked its faces and endings, and with D3 chose the arrangement, and but for magnetic metals and some other magnets set the film's thinning and inner displacements and each slab's far face, which DFT holds as they are. r²SCAN+rVV10 in our DFT code (PAW, 480 eV, dipole correction) relaxed up to 6 Å on each side of the interface, and the same atoms of each slab alone, for up to three pairs of endings. The values are those of the pair with the highest work of separation less the cost of its two cuts, which is the potential's less what the bare slabs gain in DFT.", "check_against_measurements": {"summary": "The works were compared with published values for 30 pairs. The 6 pairs of solid elements, whose values rest on estimated surface energies, were 0.27 J/m² off (root mean square), but the 24 of a metal on a carbide, nitride or boride, mostly measured as liquid drops and then raised by 28% (the median by which the solid metals' calculated surface energies exceed their liquids' measured surface tensions), were 1.3 J/m² too high on average, and their differences hardly beat predicting none (1.15 against 1.26 J/m²). The work functions of 41 faces, nearly all of elements, were 0.31 eV off, and 0.11 eV too low on average. Works between other compounds, and the distance, are unchecked. About a fifth of the library was added after this comparison: most of its magnets, ordered alloys and semimetals, every crystal of over 24 atoms, and those with Pr, Nd or a noble gas.", "properties": {"work of separation": {"bar": "missed, with an error in a change of 1.18 J/m², against a bar of 0.45 and 1.44 for predicting no change", "least_change_taken_as_resolved": "1.45 J/m²"}, "contact potential": {"bar": "missed, with an error in a change of 0.41 eV, against a bar of 0.30 and 0.82 for predicting no change", "least_change_taken_as_resolved": "0.45 eV"}}}, "warnings": ["Nothing tests how far the two crystals would react in time, or whether this interface could be grown. Other faces, endings or oxygen contents can give very different values."], "caution": "Some of these results are doubtful; see the notes after them.", "substrate": {"formula": "CuAl2", "space_group": "I4/mcm", "lattice_lengths_A": [5.99, 5.99, 4.791], "face": "(110)", "cells_in_the_ending": 1, "outer_planes_before_relaxing": "Al₂, Al at 1.3 Å, Cu₂ at 2.1 Å, Al at 2.9 Å", "on_the_relaxed_bare_face": "each element's outermost atom lies at a depth of 0.0 Å for Al and 2.1 Å for Cu", "bare_work_function_eV": 4.52}, "film": {"formula": "Nb", "space_group": "Im-3m", "lattice_lengths_A": [3.294, 3.294, 3.294], "face": "(110)", "cells_in_the_ending": 1, "outer_planes_before_relaxing": "Nb, Nb at 2.3 Å", "note": "The lattice lengths are the unstrained crystal's, and the bare levels the strained film's.", "bare_work_function_eV": 4.76}, "fit": "11 cells of Nb(110) on 4 of CuAl₂(110), with [1-15] along [1-13], in 81.2 Å² and 127 atoms; the film is strained by +0.4% and −4.2% in the plane and +3.0% along its normal", "values": {"work_of_separation_J_per_m2": 3.57, "shortest_distance_across_A": 2.67, "contact_potential_eV": 0.25}, "standard_errors": {}, "definitions": {"work_of_separation_J_per_m2": "The energy to part the interface into two relaxed slabs, with the film still strained.", "shortest_distance_across_A": "The shortest distance between an atom of the substrate and one of the film.", "contact_potential_eV": "The film's work function less the substrate's, on the bare faces that join."}, "search": ["the learned potential PET-MAD, with D3's dispersion, relaxed 32 placings of 2 pairs of endings, and has a work of separation of 3.78 J/m² for this one", "CuAl₂ ends, before relaxing and in one cell of its face, in Al₂, Al at 1.3 Å, Cu₂ at 2.1 Å, Al at 2.9 Å"], "other_endings": ["in the same DFT with CuAl₂ ending in Al, Cu₂ at 0.8 Å, Al at 1.5 Å, Al₂ at 2.9 Å, which ranks 0.28 J/m² behind: contact potential +0.30 eV and work of separation 3.28 J/m², with a bare work function of 4.46 eV for CuAl₂ and Nb–Al nearest across (its joined cell's furthest atom, of Al, moved 0.51 Å)"], "bonding": "shortest distance across 2.67 Å (Nb–Al, the film's atom first); contacts within 1.17 times their covalent radii and 0.7 Å of both atoms' shortest: Nb–Al 43.1 per nm² at 2.67–3.30 Å", "structure": {"cell_A": [[7.187, 4.236, 0.0], [-4.791, 8.471, 0.0], [0.0, 0.0, 35.84]], "symbols": "Al Cu Cu Al Al Al Al Cu Cu Al Al Al Al Cu Cu Al Al Al Al Cu Cu Al Al Al Al Cu Cu Al Al Al Al Cu Cu Al Al Al Al Cu Cu Al Al Al Al Cu Cu Al Al Al Al Cu Cu Al Al Al Al Cu Cu Al Al Al Al Cu Cu Al Al Al Al Cu Cu Al Al Al Nb Nb Nb Nb Nb Nb Nb Nb Nb Nb Nb Nb Nb Nb Nb Nb Nb Nb Nb Nb Nb Nb Nb Nb Nb Nb Nb Nb Nb Nb Nb Nb Nb Nb Nb Nb Nb Nb Nb Nb Nb Nb Nb Nb Nb Nb Nb Nb Nb Nb Nb Nb Nb Nb Nb", "substrate_atoms": 72, "positions_from_the_learned_potential_A": [[2.39, 6.36, 6.64], [1.2, 8.47, 7.08], [3.59, 8.47, 7.08], [-0.0, 6.35, 7.79], [2.39, 7.72, 9.18], [2.39, 4.99, 9.18], [0.0, 6.35, 10.52], [3.59, 8.47, 11.27], [1.2, 8.47, 11.27], [2.4, 6.35, 12.04], [-0.12, 7.67, 13.38], [-0.03, 4.9, 13.45], [1.96, 6.42, 14.65], [0.97, 8.52, 15.5], [3.46, 8.3, 15.51], [-0.14, 6.97, 17.34], [2.7, 6.46, 17.35], [3.06, 3.71, 17.5], [-2.4, 6.36, 6.64], [-3.59, 8.47, 7.08], [-1.2, 8.47, 7.08], [2.4, 10.59, 7.79], [-2.4, 7.72, 9.18], [-2.4, 4.99, 9.18], [2.4, 10.59, 10.52], [-1.2, 8.47, 11.27], [-3.59, 8.47, 11.27], [-2.4, 6.35, 12.04], [2.38, 11.91, 13.26], [2.35, 9.1, 13.35], [-2.24, 6.19, 14.85], [-3.67, 8.42, 15.35], [-1.36, 8.44, 15.52], [2.29, 10.57, 15.53], [-3.01, 7.38, 17.5], [-2.49, 4.63, 17.56], [-0.0, 10.59, 6.64], [3.59, 4.24, 7.08], [5.99, 4.24, 7.08], [2.4, 2.12, 7.79], [4.79, 3.49, 9.18], [-0.0, 9.23, 9.18], [2.4, 2.12, 10.52], [5.99, 4.24, 11.27], [3.59, 4.24, 11.27], [0.0, 10.59, 12.04], [2.45, 3.57, 13.36], [-2.41, 9.3, 13.37], [-0.52, 10.81, 15.05], [3.66, 4.88, 15.47], [5.93, 4.25, 15.32], [-0.75, 9.62, 17.59], [1.13, 11.85, 17.58], [1.97, 9.1, 17.67], [-0.0, 2.12, 6.64], [-1.2, 4.24, 7.08], [1.2, 4.24, 7.08], [4.79, 6.35, 7.79], [-0.0, 3.49, 9.18], [-0.0, 0.75, 9.18], [4.79, 6.35, 10.52], [1.2, 4.24, 11.27], [-1.2, 4.24, 11.27], [0.0, 2.12, 12.04], [4.77, 7.72, 13.39], [4.84, 5.07, 13.28], [0.03, 2.06, 14.71], [-1.19, 4.03, 15.52], [1.35, 4.07, 15.46], [5.52, 6.14, 17.19], [0.24, 4.24, 17.58], [1.24, 1.58, 17.33], [0.59, 8.34, 29.2], [-0.5, 7.18, 26.91], [0.59, 8.34, 24.51], [-0.51, 7.16, 22.12], [0.56, 8.33, 19.83], [-2.24, 8.72, 29.2], [-3.33, 7.57, 26.91], [-2.24, 8.72, 24.51], [-3.33, 7.56, 22.11], [-2.24, 8.74, 19.77], [1.25, 5.64, 29.2], [0.16, 4.49, 26.91], [1.25, 5.64, 24.51], [0.15, 4.48, 22.1], [1.26, 5.65, 19.65], [-1.58, 6.03, 29.2], [-2.67, 4.87, 26.91], [-1.58, 6.03, 24.51], [-2.66, 4.86, 22.11], [-1.55, 6.04, 19.66], [2.77, 10.65, 29.2], [1.68, 9.49, 26.91], [2.77, 10.65, 24.51], [1.69, 9.5, 22.15], [2.8, 10.65, 19.74], [1.9, 2.95, 29.2], [0.81, 1.79, 26.91], [1.9, 2.95, 24.51], [0.78, 1.79, 22.12], [1.82, 2.93, 19.76], [-0.93, 3.33, 29.2], [5.17, 6.41, 26.91], [-0.93, 3.33, 24.51], [5.16, 6.4, 22.1], [-1.01, 3.27, 19.74], [3.43, 7.95, 29.2], [2.33, 6.8, 26.91], [3.42, 7.95, 24.51], [2.33, 6.77, 22.12], [3.4, 7.9, 19.77], [-0.28, 0.64, 29.2], [5.82, 3.72, 26.91], [-0.28, 0.64, 24.51], [5.82, 3.73, 22.1], [-0.25, 0.63, 19.64], [4.08, 5.26, 29.2], [2.99, 4.1, 26.91], [4.08, 5.26, 24.51], [2.98, 4.11, 22.1], [4.1, 5.23, 19.6], [-0.06, 11.03, 29.2], [-1.15, 9.88, 26.91], [-0.06, 11.04, 24.51], [-1.17, 9.89, 22.15], [-0.09, 11.03, 19.8]], "relaxed_positions_A": [[2.39, 6.36, 6.64], [1.2, 8.47, 7.08], [3.59, 8.47, 7.08], [-0.0, 6.35, 7.79], [2.39, 7.72, 9.18], [2.39, 4.99, 9.18], [0.0, 6.35, 10.52], [3.59, 8.47, 11.27], [1.2, 8.47, 11.27], [2.4, 6.35, 12.04], [-0.09, 7.66, 13.39], [-0.01, 4.91, 13.46], [2.05, 6.4, 14.62], [1.02, 8.48, 15.52], [3.48, 8.28, 15.56], [-0.19, 6.96, 17.39], [2.63, 6.41, 17.34], [3.05, 3.67, 17.53], [-2.4, 6.36, 6.64], [-3.59, 8.47, 7.08], [-1.2, 8.47, 7.08], [2.4, 10.59, 7.79], [-2.4, 7.72, 9.18], [-2.4, 4.99, 9.18], [2.4, 10.59, 10.52], [-1.2, 8.47, 11.27], [-3.59, 8.47, 11.27], [-2.4, 6.35, 12.04], [2.39, 11.92, 13.29], [2.37, 9.11, 13.37], [-2.24, 6.21, 14.87], [-3.63, 8.45, 15.37], [-1.31, 8.42, 15.53], [2.33, 10.58, 15.61], [-3.0, 7.39, 17.52], [-2.49, 4.67, 17.58], [-0.0, 10.59, 6.64], [3.59, 4.24, 7.08], [5.99, 4.24, 7.08], [2.4, 2.12, 7.79], [4.79, 3.49, 9.18], [-0.0, 9.23, 9.18], [2.4, 2.12, 10.52], [5.99, 4.24, 11.27], [3.59, 4.24, 11.27], [0.0, 10.59, 12.04], [2.43, 3.56, 13.39], [-2.37, 9.28, 13.39], [-0.47, 10.81, 15.09], [3.7, 4.86, 15.54], [5.97, 4.28, 15.36], [-0.79, 9.61, 17.6], [1.1, 11.86, 17.61], [1.94, 9.08, 17.7], [-0.0, 2.12, 6.64], [-1.2, 4.24, 7.08], [1.2, 4.24, 7.08], [4.79, 6.35, 7.79], [-0.0, 3.49, 9.18], [-0.0, 0.75, 9.18], [4.79, 6.35, 10.52], [1.2, 4.24, 11.27], [-1.2, 4.24, 11.27], [0.0, 2.12, 12.04], [4.77, 7.71, 13.43], [4.83, 5.05, 13.31], [0.08, 2.11, 14.74], [-1.18, 4.05, 15.57], [1.37, 4.13, 15.52], [5.46, 6.16, 17.17], [0.24, 4.27, 17.62], [1.19, 1.6, 17.35], [0.57, 8.33, 29.28], [-0.52, 7.18, 26.99], [0.57, 8.34, 24.59], [-0.53, 7.17, 22.18], [0.52, 8.33, 19.87], [-2.27, 8.72, 29.28], [-3.36, 7.57, 26.99], [-2.27, 8.72, 24.59], [-3.36, 7.56, 22.17], [-2.28, 8.74, 19.81], [1.22, 5.64, 29.28], [0.13, 4.48, 26.99], [1.22, 5.64, 24.59], [0.12, 4.48, 22.19], [1.23, 5.66, 19.72], [-1.61, 6.02, 29.28], [-2.7, 4.87, 26.99], [-1.61, 6.03, 24.59], [-2.69, 4.86, 22.19], [-1.58, 6.03, 19.72], [2.74, 10.64, 29.28], [1.65, 9.49, 26.99], [2.74, 10.65, 24.59], [1.66, 9.49, 22.21], [2.78, 10.65, 19.75], [1.87, 2.94, 29.28], [0.78, 1.79, 26.99], [1.87, 2.95, 24.59], [0.76, 1.8, 22.16], [1.79, 2.93, 19.78], [-0.96, 3.33, 29.28], [5.14, 6.41, 26.99], [-0.96, 3.33, 24.59], [5.12, 6.4, 22.14], [-1.04, 3.27, 19.76], [3.4, 7.95, 29.28], [2.31, 6.8, 26.99], [3.4, 7.95, 24.59], [2.31, 6.78, 22.17], [3.36, 7.89, 19.8], [-0.31, 0.63, 29.28], [5.79, 3.71, 26.99], [-0.31, 0.63, 24.59], [5.8, 3.72, 22.17], [-0.28, 0.64, 19.69], [4.05, 5.25, 29.28], [2.96, 4.1, 26.99], [4.05, 5.26, 24.59], [2.96, 4.1, 22.17], [4.07, 5.22, 19.66], [-0.09, 11.03, 29.28], [-1.18, 9.88, 26.99], [-0.09, 11.03, 24.59], [-1.19, 9.88, 22.21], [-0.11, 11.03, 19.83]], "largest_force_eV_per_A": 0.022}, "notes_on_the_results": {"warnings": ["The joined cell has rearranged, moving an atom of Al in CuAl₂ by 2.3 Å, and another search could end elsewhere."]}, "run_times": ["structure search with the learned potential PET-MAD and D3 (127 atoms): 234 s on 16 vCPUs (AMD EPYC).", "r²SCAN+rVV10 relaxation of a slab in our DFT code, 5 runs (55 to 127 atoms): 30 to 187 s each on 16 vCPUs (AMD EPYC, Intel Xeon).", "r²SCAN+rVV10 single point of a slab in our DFT code, 5 runs (55 to 127 atoms): 22 to 236 s each on 16 vCPUs (AMD EPYC, Intel Xeon)."]}